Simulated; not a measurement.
{"formula": "Li3NpSe4", "space_group": "P2/c", "property": "magnetic ordering temperature, exchange couplings and magnons", "method": {"name": "r²SCAN fit to collinear orders' energies, with a classical Monte Carlo", "program": "The DFT code and UppASD 6.0.2", "known_error": "Our tests had too few crystals with such spins to give its error."}, "notes": ["The couplings are from the energies of collinear orders, with the relaxed crystal held. 17 runs were made, in cells of up to 32 atoms. The k-meshes have 30 to 60 points.", "The Curie–Weiss temperature is much rougher than an ordering temperature, and can have the wrong sign where couplings compete.", "With the same couplings, quantum spins S would have mean-field and Curie–Weiss temperatures (S + 1)/S times as large as these classical ones.", "The remaining notes are on the crystal's structure and ground state.", "A partly filled 5f shell has several states in r²SCAN, and a calculation can end in one that is up to 0.1 eV per atom above the lowest, with another gap and another ranking of the magnetic orders.", "The ground state's moments on neptunium are the spins alone, without the orbital moments that spin–orbit coupling brings. The real moments on neptunium, and their order, may be quite different, or they may vanish.", "r²SCAN puts the filled 5f levels of neptunium too high and the empty ones too low, so the real gap may be much wider than r²SCAN's.", "r²SCAN can choose the wrong magnetic order, or give one to a crystal that really has none."], "caution": "Some of these results are doubtful; see the notes after them.", "values": {"neel_temperature_K": null}, "structure": {"cell": {"a": 6.788, "b": 7.928, "c": 6.901, "beta": 110.11}, "sites": [["Li", "2e", 0, 0.1085, 0.25], ["Li", "2e", 0, 0.639, 0.25], ["Li", "2f", 0.5, 0.8829, 0.25], ["Np", "2f", 0.5, 0.3585, 0.25], ["Se", "4g", 0.2453, 0.1263, 0.0101], ["Se", "4g", 0.2599, 0.3846, 0.5002]], "relaxed_in": "r²SCAN", "starting_structure": "a calculated one from the Alexandria database"}, "ground_state": {"method": "r²SCAN", "program": "dft", "energy_above_hull_meV_per_atom": 59, "magnetic_order": "antiferromagnetic"}, "notes_on_the_results": {"notes": ["Because of the f moments of Np, none of the figures below is given as a value.", "They are fitted to E = −Σ J e·e over pairs of unit vectors, so a positive J favours parallel spins. There are 7 couplings, out to 7.9 Å, which take in those of longer bonds. Of the couplings, 5 are too small to tell from none, and taken as none. The fit misses the energies by 2.9 meV per spin, where those energies span 160 meV per spin. So large a misfit could hide weak couplings that matter, so the results are rough. The spins are Np 2.0 μB, as their shares of the net moment when all are parallel. Spin–orbit coupling is left out, and the functional describes the f moments of Np badly, so what follows may be far from the truth.", "The chief couplings in meV, each with the first atom's number of such neighbours: Np–Np +59.1 (2 at 4.12 Å), +45.8 (2 at 6.90 Å).", "All of one atom's couplings add up to: Np +210 meV.", "In the model this order is stable against every small turn, so no spiral, canting or other order lies lower.", "In a classical Monte Carlo (UppASD) it orders at 25 K, against 811 K in mean field. Its couplings of over a twentieth of the strongest join the spins only into chains. The Monte Carlo's figure then rests on what little holds the order together, and on the shape of the sample that was simulated, so it isn't given as a value. Whether and where the real crystal orders would also depend on quantum fluctuations and on the anisotropy, which is left out. The Curie–Weiss temperature is +811 K for these classical spins.", "Magnons, by UppASD's linear spin-wave theory without anisotropy: their band is 320 meV wide, and a softer mode lies below the long waves, so no speed is given for them.", "The remaining notes are on the crystal's structure and ground state.", "The ground state's band edges weren't searched for again with spin–orbit coupling, so its gap with that may be too wide."]}, "run_times": {"this_property": ["r²SCAN single point, 17 runs (spin-polarised): from 35 s (32 atoms, 30 k-points) to 15 min (32 atoms, 36 k-points) on 16 vCPUs (Intel Xeon), summing to 56 min.", "UppASD, classical Heisenberg Monte Carlo temperature scan with the model's ground state and spin waves (4 spins and 8 couplings per cell, supercells of some thousands of spins): 18 s on 16 vCPUs (AMD EPYC).", "Together these used 15 vCPU-hours."]}}